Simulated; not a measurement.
{"formula": "CoCrTe4", "space_group": "P2/m", "property": "band gap", "method": {"name": "HSE06, without phonons or spin–orbit coupling", "program": "dft", "known_error": "In our tests HSE06 left no gap in two magnets that are measured to have one of about 1 eV or more."}, "notes": ["The calculation keeps the crystal's symmetry, so it could miss a gap that needs orbitals or charges to order, or atoms to pair.", "The remaining notes are on the crystal's structure and ground state.", "r²SCAN+rVV10 can give a metal moments that are too large, or that the real one lacks, and can choose the wrong order."], "values": {"band_gap_eV": 0.0}, "structure": {"cell": {"a": 5.787, "b": 3.796, "c": 6.627, "beta": 89.29}, "sites": [["Co", "1a", 0, 0, 0], ["Cr", "1f", 0, 0.5, 0.5], ["Te", "2m", 0.2561, 0, 0.6784], ["Te", "2n", 0.237, 0.5, 0.1494]], "relaxed_in": "r²SCAN+rVV10", "starting_structure": "a calculated one from the Alexandria database"}, "ground_state": {"method": "r²SCAN+rVV10", "program": "dft", "energy_above_hull_meV_per_atom": 54, "band_gap_eV": 0.0, "band_gap_with_spin_orbit_eV": 0.0, "magnetic_order": "antiferromagnetic"}, "run_times": {"this_property": ["HSE06 single point with band energies, 2 runs (12 atoms, 48 k-points, bands at 7 k-points, spin-polarised): 62 s each on 16 vCPUs (AMD EPYC).", "PBEsol+U single point, 6 runs (12 atoms, 12 k-points, spin-polarised): 8 to 10 s each on 4 vCPUs (AMD EPYC), summing to 54 s.", "PBEsol+U search for the lowest filling of the orbitals (12 atoms, 12 k-points, spin-polarised, light settings): 35 s on 4 vCPUs (AMD EPYC).", "Together these used 39 vCPU-minutes."]}}